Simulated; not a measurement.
{"formula": "Ba3Ga3NbSi2O14", "space_group": "P321", "property": "refractive index and optical absorption", "method": {"name": "r²SCAN by independent particles, moved to HSE06's gap, without excitons, local fields, phonons or spin–orbit coupling", "program": "dft", "known_error": "In our tests on 54 crystals with direct gaps over 1.2 eV, it missed the refractive index measured below the gap by 3% on average, while Abbe numbers were about a quarter too high, and absorption near the edge was often only half the measured."}, "notes": ["The onsets share the error of HSE06's gap. In our tests on 35 oxides of early transition metals to which it gave over 4 eV, HSE06's gap was always wider than the measured one, mostly an edge of absorption, by 1.0 eV on average.", "Coordinates of k are in the reciprocal axes of the conventional cell.", "The remaining notes are on the crystal's structure and ground state.", "In a wide-gap oxide of Ti, V, Nb, Ta, Mo or W, the gap in r²SCAN is typically 0 to 15% below the measured edge of absorption, by our tests."], "structure": {"cell": {"a": 8.538, "c": 5.199}, "sites": [["Ba", "3e", 0.4304, 0, 0], ["Ga", "3f", 0.7438, 0, 0.5], ["Nb", "1a", 0, 0, 0], ["Si", "2d", "1/3", "2/3", 0.4805], ["O", "2d", "1/3", "2/3", 0.7872], ["O", "6g", 0.1096, 0.8925, 0.7736], ["O", "6g", 0.1758, 0.701, 0.3548]], "relaxed_in": "r²SCAN", "starting_structure": "a calculated one from the Materials Project"}, "values": {"refractive_index_at_long_wavelengths": 1.81, "electronic_permittivity": 3.26, "refractive_index_at_589_nm": 1.83, "refractive_index_at_589_nm_by_polarisation": {"across c": 1.82, "along c": 1.86}, "birefringence_at_long_wavelengths": 0.037, "birefringence_at_589_nm": 0.042, "abbe_number": 42, "onset_of_direct_absorption_at_1_per_μm_eV": 5.31, "onset_above_band_gap_eV": 0.1, "onset_of_direct_absorption_at_10_per_μm_eV": 5.32, "direct_absorption_at_589_nm_per_μm": 0, "efficiency_of_an_ideal_solar_cell_0.5_μm_thick_by_direct_absorption_percent": 0.0}, "ground_state": {"method": "r²SCAN", "program": "dft", "energy_above_hull_meV_per_atom": 0, "magnetic_order": "none"}, "notes_on_the_results": {"notes": ["Every transition is moved up by 1.12 eV, which makes the least direct gap 5.31 eV, as in HSE06. The band gap in HSE06 is 5.21 eV, and without phonons nothing is absorbed between the two.", "The transition across r²SCAN's least direct gap, at a point near k = (0.2, 0.13, 0), is weak: its Kane energy 2|p|²/m is 0.61 eV, as a mean over polarisations (0.01 across c and 1.8 along c). The first transition at that point whose mean Kane energy is 1 eV or more lies 1.23 eV higher. But absorption is strong just above that gap, so the transition across the least direct gap doesn't describe the edge.", "Some polarisation reaches 1 per μm at 5.31 eV, and at 5.48 eV all of them do, a spread of 0.17 eV. By axis, it is first reached at 5.48 eV across c and 5.31 eV along c.", "Up to 12 eV, the mean ε₂, smoothed, has peaks of 2.5 at 6.7 eV and 3.9 at 10.8 eV."]}, "run_times": {"this_property": ["HSE06 single point with band energies (23 atoms, 18 k-points, bands at 5 k-points): 4.7 min on 16 vCPUs (Intel Xeon).", "r²SCAN single point with independent-particle optics, 2 runs (23 atoms, 72 k-points): 24 s (1 k-point for the optics, 61 empty bands) and 29 min (90 empty bands) on 4 vCPUs.", "Together these used 3.2 vCPU-hours."]}}